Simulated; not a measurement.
{"formula": "Ca2GaSi", "space_group": "P2_1/m", "property": "electric field gradients and quadrupole couplings", "method": {"name": "r²SCAN", "program": "dft", "known_error": "In our tests on 74 crystals, 83 quadrupole couplings of various elements lay typically 10% from the measured ones, and within 25% four times in five, though small ones can be far off."}, "notes": ["The gradients are for atoms at rest. Vzz is the tensor's principal value of largest size. A coupling is the size of eQVzz/h, for the isotope's tabulated quadrupole moment Q (Stone, IAEA, INDC(NDS)-0833, 2021). A site's number counts its element's sites in the structure's order."], "caution": "Some of these results are doubtful; see the notes after them.", "values": {"sites": {"Ca1": {"Vzz_1e21_V_per_m2": 0.64, "asymmetry": 0.07, "isotope": "43Ca", "quadrupole_coupling_size_MHz": 0.63, "highest_NQR_line_MHz": 0.135}, "Ca2": {"Vzz_1e21_V_per_m2": 0.73, "asymmetry": 0.74, "isotope": "43Ca", "quadrupole_coupling_size_MHz": 0.724, "highest_NQR_line_MHz": 0.146}, "Ga": {"Vzz_1e21_V_per_m2": -1.84, "asymmetry": 0.55, "Vzz_axis": "at 54° to its shortest bond (to Si)", "isotope": "69Ga", "quadrupole_coupling_size_MHz": 7.61, "highest_NQR_line_MHz": 4.0}, "Si": {"Vzz_1e21_V_per_m2": 0.62, "asymmetry": 0.34}}}, "structure": {"cell": {"a": 5.931, "b": 4.076, "c": 8.663, "beta": 107.2}, "sites": [["Ca", "2e", 0.2065, 0.25, 0.4276], ["Ca", "2e", 0.7144, 0.25, 0.9317], ["Ga", "2e", 0.6447, 0.25, 0.2836], ["Si", "2e", 0.1534, 0.25, 0.7834]], "relaxed_in": "r²SCAN", "starting_structure": "a calculated one from the Alexandria database"}, "ground_state": {"method": "r²SCAN", "program": "dft", "energy_above_hull_meV_per_atom": 11, "magnetic_order": "none"}, "notes_on_the_results": {"notes": ["By Löwdin's projections, Ga's p orbital along the axis of Vzz holds 0.93 electrons, and the two across it 0.84 each on average. These counts move charge from anions to cations, so they compare only between sites with like neighbours, and to about 0.03 electron. In our tests an imbalance of under 0.2 electron followed the gradient poorly.", "At Ca1, Ca2 and Si, a coarser mesh of k-points may change the gradient by up to a quarter, or by 0.04 × 10²¹ V/m² where it is small.", "The remaining notes are on the crystal's structure and ground state.", "The crystal lies 11 meV per atom above another structure of this formula, one from the Materials Project in space group Amm2."]}, "run_times": {"this_property": ["r²SCAN single point with electric field gradients, 2 runs (8 atoms): 11 s (968 k-points) and 25 s (1,960 k-points) on 16 vCPUs (AMD EPYC).", "r²SCAN single point (8 atoms, 420 k-points): 11 s on 16 vCPUs (AMD EPYC).", "Together these used 13 vCPU-minutes."]}}